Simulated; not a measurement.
{"formula": "ScZrCu3", "space_group": "C2/m", "property": "electric field gradients and quadrupole couplings", "method": {"name": "r²SCAN", "program": "dft", "known_error": "In our tests on 74 crystals, 83 quadrupole couplings of various elements lay typically 10% from the measured ones, and within 25% four times in five, though small ones can be far off."}, "notes": ["The gradients are for atoms at rest. Vzz is the tensor's principal value of largest size. A coupling is the size of eQVzz/h, for the isotope's tabulated quadrupole moment Q (Stone, IAEA, INDC(NDS)-0833, 2021). A site's number counts its element's sites in the structure's order."], "caution": "Some of these results are doubtful; see the notes after them.", "values": {"sites": {"Sc": {"Vzz_1e21_V_per_m2": -1.01, "asymmetry": 0.66, "isotope": "45Sc", "quadrupole_coupling_size_MHz": 5.39, "highest_NQR_line_MHz": 1.1}, "Zr": {"Vzz_1e21_V_per_m2": 5.35, "asymmetry": 0.57, "isotope": "91Zr", "quadrupole_coupling_size_MHz": 22.8, "highest_NQR_line_MHz": 6.46}, "Cu1": {"Vzz_1e21_V_per_m2": -2.45, "asymmetry": 0.19, "Vzz_axis": "towards a neighbouring Cu", "isotope": "63Cu", "quadrupole_coupling_size_MHz": 13.0, "highest_NQR_line_MHz": 6.54}, "Cu2": {"Vzz_1e21_V_per_m2": 2.97, "asymmetry": 0.65, "Vzz_axis": "towards a neighbouring Sc", "isotope": "63Cu", "quadrupole_coupling_size_MHz": 15.8, "highest_NQR_line_MHz": 8.44}, "Cu3": {"Vzz_1e21_V_per_m2": 1.65, "asymmetry": 0.87, "Vzz_axis": "at 69° to its shortest bond (to Cu)", "isotope": "63Cu", "quadrupole_coupling_size_MHz": 8.76, "highest_NQR_line_MHz": 4.9}}}, "structure": {"cell": {"a": 14.526, "b": 4.444, "c": 5.144, "beta": 103.63}, "sites": [["Sc", "4i", 0.1686, 0, 0.2891], ["Zr", "4i", 0.3873, 0, 0.2938], ["Cu", "4i", 0.021, 0, 0.7735], ["Cu", "4i", 0.2372, 0, 0.8465], ["Cu", "4i", 0.4341, 0, 0.8191]], "relaxed_in": "r²SCAN", "starting_structure": "a calculated one from the Alexandria database"}, "ground_state": {"method": "r²SCAN", "program": "dft", "energy_above_hull_meV_per_atom": 94, "magnetic_order": "none"}, "notes_on_the_results": {"notes": ["By Löwdin's projections, Cu1's d orbitals hold 9.70 electrons, and dxy + dx²−y² − (dxz + dyz)/2 − dz² is −0.03, with z along the axis of Vzz; Cu2's d orbitals hold 9.64 electrons, and dxy + dx²−y² − (dxz + dyz)/2 − dz² is −0.02, with z along the axis of Vzz; Cu3's d orbitals hold 9.67 electrons, and dxy + dx²−y² − (dxz + dyz)/2 − dz² is +0.03, with z along the axis of Vzz. These counts move charge from anions to cations, so they compare only between sites with like neighbours, and to about 0.03 electron. A positive imbalance makes Vzz more positive, but uneven p orbitals, which aren't counted, often outweigh it.", "At Sc and Zr, a coarser mesh of k-points may change the gradient by up to a quarter, or by 0.04 × 10²¹ V/m² where it is small.", "Where the asymmetry is near 1, Vzz's sign and axis say little."]}, "run_times": {"this_property": ["r²SCAN single point with electric field gradients, 2 runs (10 atoms): 24 s (1,344 k-points) and 52 s (2,646 k-points) on 16 vCPUs (AMD EPYC).", "r²SCAN single point (10 atoms, 648 k-points): 19 s on 16 vCPUs (AMD EPYC).", "Together these used 25 vCPU-minutes."]}}